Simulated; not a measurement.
{"material": "amorphous Ti₀.₉Sc₀.₁O₁.₉₅ on Ge", "family": "amorphous insulators on silicon, germanium and other cubic channels", "design": {"channel": "Ge", "host": "Ti", "guest": "Sc", "share": 0.1, "nitrogen": 0}, "what": "one cell of amorphous Ti₀.₉Sc₀.₁O₁.₉₅", "formula": "Sc4Ti32O70", "method": "Quenched from the melt with the learned potential PET-MAD, which also gave the vibrations, and relaxed with its cell in r²SCAN (our DFT code). The gap with vibrations is from one snapshot, so its difference from the gap at rest is noisy. A gap is at Γ. It passes over one filled level for every 20 anions, and up to as many empty ones that are spread over fewer than ten atoms. Our DFT code is version 0.2.0, and VASP is version 6.6.1, in our patched build r10. PET-MAD gives forces in two ways, as the gradient of its energy and by a quicker direct prediction, which needn't agree with it. This cell was quenched with the gradient, and the glasses in the method's own check against measurements with the direct forces. The optical permittivity is from r²SCAN in VASP.", "check_against_measurements": {"summary": "This method failed its check, against internal photoemission from one group on 12 channels and photoemission from seven groups on silicon. Between channels, a change in the insulator's conduction edge over the channel's valence edge was 0.68 eV off (root mean square), where 0.5 was allowed and predicting no change gives 0.70. A change of insulator was 0.69 eV off for electrons, against 0.64, and 0.87 for holes, against 0.92. Without silica, both were about twice as far off as predicting no change. Against internal photoemission, the conduction edges of insulators other than silica lay 0.5 eV too low on silicon, on average, and 0.5 eV too high on germanium. Barriers for holes were 0.7 eV too high on average, and Al₂O₃'s and HfO₂'s on silicon 0.9 to 2.3 eV too high. Nine of the alloy channels weren't compared, SiGe among them. The channel's gap, which the barrier for electrons subtracts, is unchecked, as are the density, the permittivity and the bonds.", "properties": {}}, "caveats": ["By our own rule, a cell is partly crystallised if its cations' strongest Bragg peak is over half a perfect crystal's. Glassy ones have 0.15 to 0.4 of it, and some lie between.", "The hybrid's gaps of these glasses can miss those of real films by about 2 eV either way. Silica's is 9.9 eV against a measured 8.9 (Afanas'ev and Stesmans, 2000)."], "quench_ps": 14.7, "partly_crystallised": false, "density_g_cm3": 3.361, "optical_permittivity_zz": 4.636, "gap_ev": {"r2scan": 3.325, "hse06": 4.53, "dielectric_dependent_pbe0": 4.966, "dielectric_dependent_pbe0_with_vibrations": 4.701}, "cations": {"Sc": {"anions_around": 5.75, "median_bond_angstrom": 2.118}, "Ti": {"anions_around": 5.25, "median_bond_angstrom": 1.91}}, "largest_force_left_ev_angstrom": 0.049, "structure_from_learned_potential": {"lattice_angstrom": [[11.239, 0.0, 0.0], [0.0, 11.239, 0.0], [0.0, 0.0, 11.239]], "sites_fractional": [["Ti", 0.9432, 0.6142, 0.4371], ["O", 0.7334, 0.7857, 0.7431], ["O", 0.8273, 0.705, 0.5192], ["Ti", 0.0418, 0.6233, 0.766], ["O", 0.088, 0.2278, 0.1572], ["O", 0.5529, 0.0666, 0.0718], ["O", 0.2247, 0.4129, 0.0792], ["Ti", 0.1782, 0.3722, 0.725], ["O", 0.4445, 0.472, 0.1832], ["O", 0.4542, 0.1219, 0.5215], ["O", 0.957, 0.0037, 0.0413], ["O", 0.1511, 0.7237, 0.6718], ["O", 0.8319, 0.7973, 0.9926], ["O", 0.0684, 0.7103, 0.3976], ["Ti", 0.5482, 0.0494, 0.8864], ["Sc", 0.8651, 0.3362, 0.623], ["Ti", 0.4565, 0.7891, 0.9734], ["O", 0.1399, 0.1772, 0.8847], ["Ti", 0.4938, 0.7678, 0.5162], ["Ti", 0.2986, 0.7953, 0.6991], ["O", 0.8746, 0.594, 0.7612], ["Ti", 0.4602, 0.3144, 0.8285], ["Ti", 0.4204, 0.0462, 0.6587], ["O", 0.0418, 0.314, 0.6308], ["O", 0.6203, 0.2499, 0.3431], ["O", 0.464, 0.7722, 0.363], ["O", 0.3984, 0.97, 0.9445], ["Ti", 0.3996, 0.023, 0.1165], ["O", 0.6379, 0.8432, 0.507], ["O", 0.2892, 0.6561, 0.1271], ["O", 0.7289, 0.0406, 0.8888], ["O", 0.3545, 0.6843, 0.5821], ["Ti", 0.8163, 0.4697, 0.1793], ["Ti", 0.7548, 0.8747, 0.8741], ["O", 0.5087, 0.3808, 0.6931], ["Ti", 0.7682, 0.1953, 0.3467], ["O", 0.7427, 0.4768, 0.5855], ["O", 0.686, 0.8621, 0.1818], ["O", 0.1499, 0.4599, 0.2956], ["Ti", 0.7602, 0.653, 0.6565], ["Sc", 0.2028, 0.6123, 0.5105], ["O", 0.868, 0.2576, 0.9664], ["Sc", 0.9174, 0.1609, 0.1047], ["Ti", 0.3893, 0.1294, 0.3722], ["Ti", 0.139, 0.1247, 0.2893], ["Ti", 0.0524, 0.8417, 0.2864], ["O", 0.5095, 0.4143, 0.9476], ["Ti", 0.2176, 0.2768, 0.9949], ["O", 0.2315, 0.1082, 0.4345], ["O", 0.8259, 0.2386, 0.4855], ["Ti", 0.011, 0.8745, 0.9706], ["Ti", 0.5236, 0.3786, 0.3044], ["Ti", 0.7767, 0.8881, 0.4483], ["O", 0.2951, 0.35, 0.8562], ["Ti", 0.933, 0.021, 0.6874], ["O", 0.2315, 0.4827, 0.6352], ["O", 0.0435, 0.7116, 0.8907], ["O", 0.7249, 0.0258, 0.372], ["O", 0.4874, 0.0301, 0.2776], ["O", 0.9555, 0.4423, 0.0995], ["O", 0.5864, 0.6382, 0.6183], ["O", 0.8503, 0.1592, 0.7145], ["O", 0.4086, 0.8888, 0.5912], ["O", 0.3684, 0.7522, 0.8373], ["O", 0.3901, 0.2806, 0.3211], ["O", 0.4065, 0.1456, 0.8035], ["O", 0.0178, 0.5529, 0.558], ["O", 0.008, 0.7949, 0.1386], ["O", 0.0693, 0.2513, 0.3849], ["Ti", 0.2816, 0.5137, 0.1959], ["O", 0.2966, 0.6149, 0.3466], ["O", 0.7929, 0.6339, 0.1994], ["O", 0.7447, 0.4948, 0.0145], ["O", 0.0709, 0.0646, 0.6233], ["O", 0.5256, 0.47, 0.4353], ["O", 0.2738, 0.9703, 0.7335], ["O", 0.5321, 0.6549, 0.024], ["O", 0.5923, 0.8674, 0.9253], ["O", 0.0634, 0.4657, 0.8255], ["O", 0.2151, 0.8516, 0.2913], ["O", 0.4082, 0.8544, 0.1273], ["O", 0.9274, 0.9218, 0.8185], ["O", 0.0311, 0.0095, 0.2937], ["O", 0.1623, 0.9326, 0.946], ["Ti", 0.8266, 0.7802, 0.1626], ["Ti", 0.3348, 0.7517, 0.2591], ["O", 0.2833, 0.08, 0.225], ["O", 0.8628, 0.2924, 0.2418], ["O", 0.9148, 0.4878, 0.3313], ["O", 0.6, 0.2169, 0.8726], ["Ti", 0.7664, 0.21, 0.8504], ["O", 0.6527, 0.4269, 0.2004], ["Ti", 0.031, 0.3663, 0.2638], ["Ti", 0.6436, 0.0115, 0.2114], ["Ti", 0.2501, 0.0498, 0.8799], ["Sc", 0.8889, 0.4439, 0.9187], ["O", 0.3185, 0.157, 0.0224], ["O", 0.2509, 0.2391, 0.6395], ["O", 0.558, 0.0038, 0.7293], ["O", 0.7631, 0.11, 0.1754], ["Ti", 0.1315, 0.1947, 0.5489], ["O", 0.7897, 0.3616, 0.7876], ["O", 0.8643, 0.9468, 0.5655], ["Ti", 0.5773, 0.5025, 0.0588], ["Ti", 0.5819, 0.4797, 0.5842], ["O", 0.8776, 0.8258, 0.3231]]}, "structure_after_r2scan": {"lattice_angstrom": [[11.338, 0.24, 0.062], [0.24, 11.123, 0.099], [0.062, 0.099, 11.098]], "sites_fractional": [["Ti", 0.9495, 0.6181, 0.4263], ["O", 0.742, 0.7822, 0.7366], ["O", 0.8263, 0.7015, 0.5101], ["Ti", 0.0559, 0.606, 0.7618], ["O", 0.0917, 0.2247, 0.1491], ["O", 0.5528, 0.0656, 0.0637], ["O", 0.221, 0.4119, 0.0918], ["Ti", 0.1713, 0.3623, 0.74], ["O", 0.442, 0.4759, 0.1898], ["O", 0.4573, 0.1262, 0.5204], ["O", 0.9424, 0.9889, 0.0358], ["O", 0.1509, 0.7363, 0.6608], ["O", 0.841, 0.7791, 0.9854], ["O", 0.0732, 0.7157, 0.3939], ["Ti", 0.5508, 0.0462, 0.8797], ["Sc", 0.8613, 0.329, 0.6269], ["Ti", 0.4561, 0.7911, 0.9672], ["O", 0.1428, 0.1904, 0.8748], ["Ti", 0.4937, 0.7673, 0.5134], ["Ti", 0.2965, 0.7976, 0.6927], ["O", 0.8869, 0.5841, 0.7552], ["Ti", 0.4583, 0.3151, 0.8373], ["Ti", 0.4194, 0.0466, 0.6562], ["O", 0.0376, 0.3163, 0.6348], ["O", 0.6169, 0.2538, 0.3529], ["O", 0.4631, 0.766, 0.3583], ["O", 0.3997, 0.9701, 0.9412], ["Ti", 0.4025, 0.023, 0.1154], ["O", 0.6341, 0.8437, 0.4966], ["O", 0.282, 0.6591, 0.1296], ["O", 0.7293, 0.0313, 0.8818], ["O", 0.3584, 0.6797, 0.5834], ["Ti", 0.8109, 0.4688, 0.1849], ["Ti", 0.7572, 0.8647, 0.8717], ["O", 0.5021, 0.3937, 0.7041], ["Ti", 0.767, 0.1976, 0.3477], ["O", 0.7398, 0.4741, 0.5904], ["O", 0.6955, 0.8692, 0.1724], ["O", 0.1422, 0.4697, 0.3041], ["Ti", 0.7686, 0.6455, 0.6532], ["Sc", 0.2009, 0.619, 0.5164], ["O", 0.8724, 0.2477, 0.9716], ["Sc", 0.9241, 0.1461, 0.1139], ["Ti", 0.3895, 0.1349, 0.3724], ["Ti", 0.1414, 0.1241, 0.2895], ["Ti", 0.0524, 0.8461, 0.2794], ["O", 0.5102, 0.4019, 0.9635], ["Ti", 0.2087, 0.2796, 0.002], ["O", 0.2348, 0.1062, 0.4364], ["O", 0.828, 0.2331, 0.4866], ["Ti", 0.0165, 0.8666, 0.9612], ["Ti", 0.5189, 0.3857, 0.3175], ["Ti", 0.7751, 0.8857, 0.4454], ["O", 0.2951, 0.3537, 0.8639], ["Ti", 0.9352, 0.0154, 0.6803], ["O", 0.1999, 0.5054, 0.6758], ["O", 0.0596, 0.7006, 0.8827], ["O", 0.7274, 0.0283, 0.368], ["O", 0.4916, 0.0352, 0.2749], ["O", 0.9568, 0.442, 0.1015], ["O", 0.5908, 0.6456, 0.6258], ["O", 0.8538, 0.1557, 0.7184], ["O", 0.4007, 0.8906, 0.58], ["O", 0.3682, 0.7555, 0.8339], ["O", 0.3852, 0.2908, 0.3294], ["O", 0.4089, 0.1477, 0.8005], ["O", 0.0215, 0.5583, 0.5515], ["O", 0.016, 0.7872, 0.1347], ["O", 0.0738, 0.2531, 0.3811], ["Ti", 0.2771, 0.5172, 0.2048], ["O", 0.2955, 0.6151, 0.3508], ["O", 0.7963, 0.6361, 0.2043], ["O", 0.742, 0.4891, 0.0235], ["O", 0.069, 0.0658, 0.6142], ["O", 0.5175, 0.4805, 0.4473], ["O", 0.2745, 0.9775, 0.7309], ["O", 0.5268, 0.6502, 0.0237], ["O", 0.5959, 0.8596, 0.9229], ["O", 0.0564, 0.446, 0.8445], ["O", 0.2138, 0.8605, 0.2909], ["O", 0.4081, 0.8536, 0.1267], ["O", 0.9341, 0.9127, 0.8115], ["O", 0.0249, 0.0201, 0.274], ["O", 0.159, 0.9389, 0.9441], ["Ti", 0.834, 0.7794, 0.1564], ["Ti", 0.3325, 0.7537, 0.2587], ["O", 0.2885, 0.0857, 0.2255], ["O", 0.8671, 0.2913, 0.2437], ["O", 0.9154, 0.4849, 0.3319], ["O", 0.6015, 0.2112, 0.8653], ["Ti", 0.7691, 0.2039, 0.8574], ["O", 0.6513, 0.438, 0.2181], ["Ti", 0.034, 0.3761, 0.2504], ["Ti", 0.646, 0.019, 0.2048], ["Ti", 0.2505, 0.0535, 0.8774], ["Sc", 0.8875, 0.4347, 0.922], ["O", 0.3136, 0.1563, 0.0204], ["O", 0.2492, 0.2488, 0.6344], ["O", 0.5544, 0.9917, 0.7238], ["O", 0.7576, 0.123, 0.1703], ["Ti", 0.1294, 0.2008, 0.5459], ["O", 0.7849, 0.3577, 0.7945], ["O", 0.8615, 0.9439, 0.5622], ["Ti", 0.5738, 0.4993, 0.0671], ["Ti", 0.5794, 0.4876, 0.5946], ["O", 0.8828, 0.8299, 0.3175]]}, "run_times": ["r²SCAN and HSE06 on the channel's crystal in our DFT code (8 atoms): 44 s on 16 vCPUs (Intel Xeon).", "melt and quench of the insulator on the channel with PET-MAD, 10 runs (231 atoms): 574 to 2,072 s each on 16 vCPUs (AMD EPYC, Intel Xeon).", "r²SCAN relaxation of the stack in our DFT code, 10 runs (231 atoms): 263 to 1,031 s each on 16 vCPUs (AMD EPYC, Intel Xeon).", "melt, quench and vibrations of the glass with PET-MAD, on its energy's gradient, 6 runs (106 atoms): 3,785 to 3,989 s each on 4 vCPUs (AMD EPYC).", "r²SCAN relaxation of the glass in our DFT code, 6 runs (106 atoms): 157 to 917 s each on 16 vCPUs (AMD EPYC, Intel Xeon).", "levels of the glass in our DFT code, once with HSE06 and twice with dielectric-dependent PBE0, 6 runs (106 atoms): 268 to 999 s each on 16 vCPUs (AMD EPYC, Intel Xeon)."]}